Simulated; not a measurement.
{"formula": "C10H8AgN3O2", "space_group": "P2/c", "property": "band gap", "method": {"name": "HSE06, without phonons or spin–orbit coupling, but for the values that name the coupling", "program": "dft", "known_error": "In our tests on 80 compounds of Cu or Ag, HSE06 missed the measured gap by 0.35 eV on average, and was usually too narrow."}, "notes": ["Coordinates of k are in the reciprocal axes of the conventional cell."], "structure": {"cell": {"a": 7.337, "b": 5.896, "c": 11.47, "beta": 108.52}, "sites": [["Ag", "2e", 0, -0.0019, 0.25], ["C", "4g", 0.203, 0.1611, 0.5165], ["C", "4g", 0.3008, 0.2002, 0.9903], ["C", "4g", 0.3212, 0.1676, 0.6376], ["C", "4g", 0.4229, 0.2086, 0.1102], ["C", "4g", 0.4354, 0.0208, 0.1862], ["O", "4g", 0.1419, 0.4092, 0.2448], ["N", "2e", 0, 0.5224, 0.25], ["N", "4g", 0.1922, 0.0187, 0.9434], ["H", "4g", 0.1111, 0.3036, 0.4759], ["H", "4g", 0.2882, 0.3424, 0.9281], ["H", "4g", 0.3186, 0.3163, 0.6929], ["H", "4g", 0.5122, 0.3562, 0.1435]], "relaxed_in": "r²SCAN+rVV10", "starting_structure": "a measured one from the Crystallography Open Database"}, "values": {"band_gap_eV": 2.17, "gap_type": "indirect", "valence_top_at": "zone-boundary point k = (0.5, 0, 0)", "conduction_bottom_at": "zone-boundary point k = (0.5, 0.5, 0)", "least_direct_gap_eV": 2.34, "least_direct_gap_at": "zone-boundary point k = (0.5, 0, 0)", "band_gap_with_spin_orbit_eV": 2.16}, "ground_state": {"method": "r²SCAN+rVV10", "program": "dft", "energy_above_hull_meV_per_atom": 364, "band_gap_eV": 1.04, "magnetic_order": "none"}, "notes_on_the_results": {"notes": ["The gap with spin–orbit coupling is HSE06's, less the 0.01 eV that the coupling takes from the gap in r²SCAN on this structure.", "The remaining notes are on the crystal's structure and ground state.", "Its volume ends 5% smaller than in the measured structure from which it began. The calculation leaves out thermal and zero-point expansion."]}, "run_times": {"this_property": ["HSE06 single point with band energies (48 atoms, 36 k-points, bands at 5 k-points): 43 s on 32 vCPUs (AMD EPYC).", "r²SCAN single point, 2 runs (48 atoms): 7 s (24 k-points) and 15 s (96 k-points) on 16 vCPUs (AMD EPYC).", "r²SCAN single point with band energies, 2 runs (48 atoms, 24 k-points): 13 s (bands at 41 k-points) and 14 s (bands at 63 k-points) on 16 vCPUs (AMD EPYC).", "r²SCAN+SOC single point with band energies (48 atoms, 24 k-points, with a search for the band edges over many further k-points): 23 s on 16 vCPUs (AMD EPYC).", "Together these used 42 vCPU-minutes.", "Of these, the runs added for a study of the band edges with spin–orbit coupling (methods run: r²SCAN, r²SCAN+SOC) used 19 vCPU-minutes.", "A calculation may also rest on runs that weren't added for it."]}}